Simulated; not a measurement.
{"film": "NiAl", "face": "NiAl(110)", "precursor": "Ni(Me-amd)2", "co_reactants": ["AlCl3", "H2"], "abbreviations": {"HMe-amd": "N,N'-dimethylacetamidine, C4H10N2", "Me-amd": "N,N'-dimethylacetamidinate, C4H9N2"}, "about": "A calculated cycle of thermal atomic layer deposition (ALD), in growth on one face of the film itself, so it says nothing of nucleation on another material. Its values are calculated, and use a measurement only where they say so. The precursor and the process may never have been tried, and volatility wasn't calculated. * marks an adsorbed species, (g) a gas and (s) a solid. Formulas show which atoms are joined, and no multiple bonds.", "caveat": "In rev-vdW-DF2's tests of this slab with Cl, CO and an adatom, a finer k-mesh than the energies' moved an energy of adsorption by up to 0.02 eV (1.2%), a wider cell (where the site was the same) by 0.01 eV (1.1%), and more held layers by 0.04 eV (2.9%), where the percentages are of those energies' mean size.", "series": ["Thermal ALD on NiAl(110) with AlCl3 and then H2, in which the metal's precursor changes", "Thermal ALD on NiAl(110) from Ni(Me-amd)2, in which the co-reactant changes", "Thermal ALD from Ni(Me-amd)2 and AlCl3 and then H2, in which the film or its face changes"], "conditions": "Ni(Me-amd)2 at 10 Pa for 2 s, then AlCl3 at 100 Pa for 10 s, then H2 at 100 Pa for 10 s, each followed by 5 s in vacuum. Single AlCl3 units are in equilibrium with larger molecules, which are taken to land as such units with no barrier.", "method": {"slab": "The slab was cut from the crystal at rev-vdW-DF2's lattice (a = 2.881 Å), and is 6.2 Å thick, with its lowest 50% of atoms held and Al and Ni outermost. In rev-vdW-DF2 it had the lowest surface energy of 8 endings of 5 low-index faces that aren't polar, each in its smallest cell, at chemical potentials midway between those of the film's equilibria with its two neighbouring solids.", "dft": "Plane-wave PAW DFT in our DFT code. Each adsorbed fragment and each step was calculated alone on a slab about 11 to 14 Å wide. Learned potentials proposed poses and paths, and rev-vdW-DF2 gave the structures and the adsorbates' harmonic vibrations. r²SCAN+rVV10, optB88-vdW and RPBE are single points on those. optB88-vdW is close kin to rev-vdW-DF2, so their agreement shows little. RPBE has no dispersion, and can leave a molecule unbound on those structures, which acts as a false barrier to its landing, so its kinetics means little for bulky precursors.", "network": "The steps were listed by rule: the loss of each ligand, the scissions of small fragments, chosen transfers of H and of ligands, and the ways to volatile products. A step outside that list may be faster. A metal complex or silane that any of our cycles doses is taken only in the pose in which it lands, even where a step makes it on the face. Some have a form that is lower by 0.2 to about 2 eV, so such a step can be far too slow. A larger ligand breaks down only by the one or two routes that a rough search with the learned potential PET-MAD found easiest, and takes H in one order. That choice matters: for one Ru precursor, adding other cycles' carbon fragments cut the growth 7 to 600 times, and the precursor's own deposition thousands of times. The co-reactant by itself runs on all this cycle's steps, which depend on the precursor's ligands, so its own deposit, and whether growth counts as self-limited, can differ greatly between cycles on one face.", "rates": "Harmonic transition-state theory, on the adsorbates' own modes less a saddle's lowest, with those under 50 cm⁻¹ raised to that, and ideal gases with their full entropy. There's no tunnelling, and equivalent paths count once. Diffusion and a molecule's landing in its adsorbed state are assumed to have no barrier. An atom joins or leaves a solid, with no barrier, as a bare adatom. On a flat face a lone one usually lies well above the solid, so the last ligand may leave more easily at a real step or island. A metal atom can also do so with one of the face's O, as at a kink, and in a further run with one halogen. Either can give etching, which may or may not be real. Where DFT's layers of a compound film's own elements, or of Al or Zn, gather into islands, atoms also pass straight between those and the solids, which can speed etching as well as growth, though a step's values are a lone adatom's. Other atoms first have to leave theirs.", "simulation": "Our own mean-field rate equations, with 15 sites a nm² and nothing fitted to measurements, ran from the clean face for up to 100 cycles. Residues can go on building up for thousands, so even a growth that isn't marked as still changing may later fall, or stop. By-products never return, one with a metal, Si or B but no C or H leaves no faster than its vapour pressure in that functional allows (where it isn't also a reactant, and the calculated solids and 100 Pa of O2 can make it up; RPBE's is often many powers of ten above the others', and can give false etching), and the face keeps its structure. In a cycle, residues stay on top and block the face, and a solid that their chemical potentials favour is only noted. The precursor was also run by itself, on the steps that all its cycles on this face share, and once more with its metal's carbides, nitrides, oxides and phosphides free to grow and one atomic layer of the film within reach. Any carbon of its own can also become graphite, with no barrier, in a third such run, and in no other. In those three its own O, and its N except on a nitride, are crowded as its other fragments are. No other solid has a surface of its own, so the model can miss the growth of an oxide that ends a real window. The cycles ended sooner only where they repeated exactly, or were very slow to integrate. Any others are marked as still changing if their deposit varied by over 5% plus 0.005 atoms a nm² in the last 30, unless they swing. A swing's mean can depend on the time steps. The metal and each calculated compound of the film's two elements can grow, with no barrier to nucleation or to mixing, though a bare metal atom reaches a compound only through its pure solid, and one atomic layer of the earlier film can react in each cycle, or in the whole of a reactant's run by itself. Many windows rest on that depth. Bare foreign adatoms that are under 1e-20 a site name no solid, unless the face also holds islands of them, or bare carbon chains.", "crowding": "A fragment's binding weakens as in DFT's layers of it, or of one with the same two or more atoms other than H, and steeply beyond the densest, which a small cell can make too sharp for a large ligand. Any other, and NH3, is raised by the layer's spreading pressure times its van der Waals footprint, and if it's volatile by at most its binding. Any attraction in DFT's layers is left out, unless single atoms gather into islands. A gas with a calculated vapour pressure counts as volatile above 1e-4 Pa, a sharp switch that can itself start or stop the growth. Only this cycle's own layers lend their curves, so another cycle on this face may crowd the same fragment differently. A molecule that may lie on top of the layer takes almost no room, so one that evaporates slowly can pile up past a layer. A metal complex's saddle is raised as its reactants are, and any other by the mean of its two sides. There are no hydrogen bonds between unlike species, so NH3 and H2O are hindered too much. In 5678 of our rev-vdW-DF2 calculations of a fragment or a saddle in a layer of another, made after this rule was chosen, the mean rise was 0.52 eV, and 0.80 eV by this rule, whose mean error was 0.50 eV (77% of the rises' mean size). 40% of those layers were of O, CO, Cl or F, and 75% on pure metals. A full layer can jam, since a step's products need their whole size in it, which can give a false lack of growth. Growth can be very sensitive to those sizes: making one residue 7% smaller cut one cycle's a hundredfold, and giving fragments that differ only in H their own sizes, in place of one, moved some onsets by over 200 K, in several functionals alike. The model also assumes that H crowds only H, that bare metal atoms crowd only each other, that a co-reactant's own O, N, halogen, Si, B, Al or Zn species crowd only each other (but for O beside a halide or oxide precursor), and that all the rest crowd each other. In DFT's layers those groups do crowd each other. The assumption stands in for a real layer's defects and for reactions on top of it, so the groups' amounts can add up to more than a real face holds. One further run has a single group. Where a layer was calculated in two cells, and its lone fragment binds more strongly in the wider one than in the narrower, that gain is left out, as is any smaller repulsion."}, "checks_against_measurements": ["This model missed our pass mark against published processes (70% of each outcome right, and temperatures within 50 K, better than guessing their median and 75% in order). So did an earlier version, whose cases guided its changes. It ran at its own doses, on flat faces, and is fitted to no case, but wasn't built blind to any. Growth counted, self-limited or not, at any temperature that the paper tried, unless one foreign solid stayed favoured. The figures are rev-vdW-DF2's. Its new cases are too few for a pass. Of 6 processes that grew the metal, it grew it in 3, but all of those are just old cases with one more dose. In 6 that grew an oxide or a nitride, it grew no metal, but nothing else either. For 7 precursors, its temperatures of decomposition were a mean 219 K from the published ones (42% of the absolute temperature; +162 K with its sign), or 120 K (23%; +40 K) if their carbon can become graphite, against 85 K for guessing their median. Many of the published ones are only upper bounds, and one is disputed. On the old cases, which are no test of the changes, it grew the metal in 19 of the 24 that did (RPBE in 4, and rev-vdW-DF2 in 2 if every adsorbate crowds every other), and wrongly in 3 of the 11 that didn't. It was off by 78 K (16%; +58 K) in 18 lowest reported temperatures of growth, against 47 K for guessing, and by 267 K (50%; +255 K) in 8 of decomposition, or 126 K (24%; +37 K) with graphite, against 86 K. Temperatures outside 50 to 650 °C count as those ends, and without graphite 9 of the 15 precursors didn't decompose below 650 °C. Most of the processes that grew the metal burn the ligands of Ru, Rh or Ir, and none confirms the model's growth from a chloride, or of a silicide or an aluminide.", "Against the tabulated enthalpies of 26 whole reactions of 12 precursors (halides, carbonyls and RuO₄), for each molecule of precursor, the mean absolute error was 1.57 eV (47% of the mean size) in rev-vdW-DF2, 1.59 (47%) in r²SCAN+rVV10, 1.94 (57%) in optB88-vdW and 1.76 (52%) in RPBE. Every one was too far uphill in every method, so the methods' spread doesn't show this error. VASP repeated three of them in all but RPBE, and was a further 0.05 to 0.36 eV uphill (2% to 13% of the error). In rev-vdW-DF2, 93 differences between them of over 0.3 eV (5.1 on average) were 15% off, and 95% had the right sign. So rev-vdW-DF2 missed our pass mark (0.5 eV and 15%). For 3 that burn two precursors' ligands, the mean absolute error was 5.53 eV (8.9% of the mean size) in rev-vdW-DF2, 4.46 (7.1%) in r²SCAN+rVV10, 5.67 (9.1%) in optB88-vdW and 4.88 (7.8%) in RPBE. So rev-vdW-DF2 missed our pass mark (the same).", "Against 15 barriers of small molecules on Ru, Rh, Ir and NiAl, derived from measurements (three are those of functionals that match molecular beams, one of them RPBE), the mean absolute error was 0.41 eV (46% of the mean size) in rev-vdW-DF2, 0.50 (55%) in r²SCAN+rVV10, 0.35 (39%) in optB88-vdW and 0.16 (18%) in RPBE. On average rev-vdW-DF2 put the 7 from the gas 0.56 eV (77%) too low, the 5 splittings on the surface 0.29 eV (31%) too low and the 3 recombinations 0.28 eV (22%) too high. In rev-vdW-DF2, 29 differences between them of over 0.2 eV (0.87 on average) were 58% off, and 86% had the right sign. So rev-vdW-DF2 missed our pass mark (0.2 eV and 25%, with differences under 50% off and 85% right in sign). RPBE met it. Trends between faces are barely tested. No measured case had a halogen, a precursor or a large ligand, or was on Mo or a silicide.", "Against 9 binding energies of H, O and small molecules on Ru, Rh and Ir, derived from measurements, the mean absolute error was 0.33 eV (29% of the mean size) in rev-vdW-DF2, 0.49 (43%) in r²SCAN+rVV10, 0.33 (29%) in optB88-vdW and 0.29 (25%) in RPBE. In rev-vdW-DF2, all of them were too strong. RPBE's error is mostly that of NH₃ and two alkanes, which it binds too weakly or not at all. In rev-vdW-DF2, 7 differences between them of over 0.2 eV (0.61 on average) were 25% off, and 100% had the right sign. So rev-vdW-DF2 missed our pass mark (0.2 eV and 25%, with differences under 50% off and 85% right in sign). Trends between faces are barely tested. No measured case had a halogen, a precursor or a large ligand, or was on Mo or a compound."], "this_network": {"fragments": 68, "steps": {"with a saddle": 100, "with no saddle on their lowest proposed path": 3, "dropped, since a fragment of theirs falls apart by itself": 1}, "layers": 16}, "how_steps_are_given": "Each functional's list is the reaction energy and the barrier (electronic, in eV), and log10 of the rate constant per second at 200, 300 and 400 °C. All are for the bare face, and count from reactants that lie apart, so crowding changes them. A rate is the constant times each reactant's coverage, and a landing's is for one site at its dose's pressure. The bonds and the prefactor are rev-vdW-DF2's, and the prefactor goes with the electronic barrier at 300 °C. The lists of fastest steps rank only scissions, chosen transfers and desorption, and not additions or most other reverse steps, which may be faster.", "cycle": {"simulation": "rev-vdW-DF2's at 50 °C", "outcome": "unlimited growth, off the film's composition, with solid C favoured", "its last cycle's balance for each Ni atom, to two figures, without traces but with side reactions, which an endless supply of gas can make huge": "Ni(Me-amd)2(g) + 0.77 H2(g) → Ni(s) + 1.7 HMe-amd(g) + 0.21 CH3NC(CH3)NCH2(g) + 0.1 CH3CHNCH3(g) + 0.074 CH2NH(g)", "doubt": "For its gases to leave at 50 °C, the model's crowding has to weaken their binding: CH3NC(CH3)NCH2's by at least 1.0 eV. On a real face they may stay, or react in another way.", "route": "One closed route along that cycle's net flows, for one unit of Ni. Others run beside it, so its net reaction needn't be the balance. On balance this route takes up no AlCl3.", "net": {"reaction": "Ni(Me-amd)2(g) + H2(g) → Ni(s) + 2 HMe-amd(g)", "electronic energy, and free energy at 200, 300 and 400 °C with each gas at 1 bar, in eV": {"rev-vdW-DF2": [-1.35, -1.27, -1.3, -1.32], "r²SCAN+rVV10": [-1.4, -1.32, -1.35, -1.37], "optB88-vdW": [-1.23, -1.15, -1.18, -1.2], "RPBE": [-1.45, -1.37, -1.4, -1.42]}, "agreement": "The functionals agree on the sign at 300 °C, where they differ by up to 0.22 eV, or 17% of its mean size.", "by_other_methods": {"about": "Enthalpy at 298 K, partly from measurement. The gases and the solid's free atoms are in each method, in Gaussians, with rev-vdW-DF2's vibrations. The atoms condense by their elements' measured enthalpies of sublimation (CRC Handbook, 2000), and a compound forms from its elements in rev-vdW-DF2. It has no spin–orbit coupling, whose lowering of a heavy atom would put deposition further downhill. No rate or simulation uses it. Against the tabulated enthalpies of 12 reductions of gaseous halides and oxides by H₂, the mean absolute error was 0.46 eV (20% of the mean size) in ωB97M-V, 0.55 (23%) in ωB97M(2) and 0.35 (15%) in CCSD(T). So ωB97M-V missed our pass mark (0.5 eV and 15%). On the 26 reactions by which the slabs' methods were checked, the mean absolute error was 0.72 eV (21% of the mean size) in ωB97M-V, 0.85 (25%) in ωB97M(2) and 0.32 (9.4%) in CCSD(T). On the 3 that burn ligands, the mean absolute error was 1.68 eV (2.7% of the mean size) in ωB97M-V, 1.68 (2.7%) in ωB97M(2) and 0.32 (2.1%) in CCSD(T) (on the 1 that gave a value). No scored case had Rh or Ir. The double hybrid ωB97M(2) can break down on Ni and Co complexes: it gives 4.0 eV for Ni(CO)4 → Ni + 4 CO, over twice CCSD(T)'s 1.9. No scored case had Co.", "enthalpy_at_25_°C_eV": {"CCSD(T)": -0.85, "ωB97M-V": -1.57, "ωB97M(2)": -0.57}}}, "doses": [{"dose": "Ni(Me-amd)2", "sum": "Ni(Me-amd)2(g) → Ni(s) + 2 Me-amd*", "steps": [{"step": "Ni(Me-amd)2(g) → Ni(Me-amd)2*", "rev-vdW-DF2": [-3.33, 0.0, 3.7, 3.7, 3.7], "r²SCAN+rVV10": [-3.45, 0.0, 3.7, 3.7, 3.7], "optB88-vdW": [-3.51, 0.0, 3.7, 3.7, 3.7], "RPBE": [-0.98, 0.0, 3.7, 3.2, 2.1]}, {"step": "Ni(Me-amd)2* → Ni(Me-amd)* + Me-amd*", "rev-vdW-DF2": [-0.01, 0.42, 8.2, 9.0, 9.5], "r²SCAN+rVV10": [0.05, 0.49, 7.5, 8.4, 9.0], "optB88-vdW": [-0.05, 0.39, 8.6, 9.3, 9.8], "RPBE": [-0.51, 0.38, 8.7, 9.4, 9.9], "bonds_at_the_saddle": "Ni–N 3.11 Å", "log10_prefactor": 12.7}, {"step": "Ni(Me-amd)* → Ni* + Me-amd*", "rev-vdW-DF2": [0.23, 0.43, 7.6, 8.4, 9.0], "r²SCAN+rVV10": [0.32, 0.49, 7.1, 8.0, 8.6], "optB88-vdW": [0.21, 0.44, 7.5, 8.4, 8.9], "RPBE": [0.38, 0.78, 3.9, 5.4, 6.4], "bonds_at_the_saddle": "Ni–N 3.21 Å", "log10_prefactor": 12.2}, {"step": "Ni* → Ni(s)", "reaction_energy_eV": {"rev-vdW-DF2": -0.96, "r²SCAN+rVV10": -1.2, "optB88-vdW": -0.92, "RPBE": -0.87}}]}, {"dose": "H2", "sum": "2 Me-amd* + H2(g) → 2 HMe-amd(g)", "steps": [{"step": "H2(g) → H2*", "rev-vdW-DF2": [-0.04, 0.0, 5.8, 5.7, 5.7], "r²SCAN+rVV10": [-0.04, 0.0, 5.8, 5.7, 5.7], "optB88-vdW": [-0.05, 0.0, 5.8, 5.7, 5.7], "RPBE": [0.01, 0.01, 5.8, 5.7, 5.7]}, {"step": "H2* → 2 H*", "note": "Its top is the highest of several saddles.", "rev-vdW-DF2": [-0.57, 0.21, 8.8, 9.0, 9.2], "r²SCAN+rVV10": [-0.86, 0.01, 10.9, 10.8, 10.7], "optB88-vdW": [-0.44, 0.33, 7.5, 8.0, 8.3], "RPBE": [-0.36, 0.38, 6.9, 7.5, 7.9], "bonds_at_the_saddle": "H–H 1.26 Å", "log10_prefactor": 10.9}, {"step": "Me-amd* + H* → HMe-amd*", "times": "2", "rev-vdW-DF2": [0.33, 0.86, 3.9, 5.4, 6.5], "r²SCAN+rVV10": [0.32, 0.95, 2.9, 4.6, 5.8], "optB88-vdW": [0.39, 0.91, 3.3, 5.0, 6.2], "RPBE": [0.73, 0.89, 2.0, 3.7, 4.9], "bonds_at_the_saddle": "N–H 1.37 Å", "log10_prefactor": 13.0}, {"step": "HMe-amd* → HMe-amd(g)", "times": "2", "rev-vdW-DF2": [1.34, 1.34, 6.4, 8.8, 10.4], "r²SCAN+rVV10": [1.57, 1.57, 3.9, 6.7, 8.7], "optB88-vdW": [1.37, 1.37, 6.1, 8.5, 10.2], "RPBE": [-0.29, 0.0, 13.0, 13.1, 13.1], "log10_prefactor": 20.6}]}]}, "competing_reactions": {"fastest_steps_of_each_reactant_and_ligand": {"Ni(Me-amd)2*": [{"step": "Ni(Me-amd)2* → Ni(Me-amd)* + Me-amd*", "values": "as above"}, {"step": "Ni(Me-amd)2* → Ni(CH3NC(CH3)NCH2)(Me-amd)* + H*", "rev-vdW-DF2": [0.32, 1.11, 1.9, 3.7, 5.0], "r²SCAN+rVV10": [0.07, 0.97, 3.4, 4.9, 6.0], "optB88-vdW": [0.48, 1.26, 0.3, 2.3, 3.8], "RPBE": [0.88, 1.54, -2.7, -0.1, 1.7], "bonds_at_the_saddle": "C–H 1.58 Å", "log10_prefactor": 13.4}, {"step": "Ni(Me-amd)2* + H* → Ni(Me-amd)* + HMe-amd*", "note": "Its top is the highest of several saddles.", "rev-vdW-DF2": [0.32, 1.16, 0.4, 2.4, 3.9], "r²SCAN+rVV10": [0.37, 1.25, -0.6, 1.7, 3.3], "optB88-vdW": [0.34, 1.24, -0.5, 1.7, 3.3], "RPBE": [0.22, 1.4, -2.2, 0.3, 2.1], "bonds_at_the_saddle": "Ni–N 1.98 Å, N–H 1.42 Å", "log10_prefactor": 12.6}, {"step": "Ni(Me-amd)2* → Ni(Me-amd)2(g)", "rev-vdW-DF2": [3.33, 3.33, -13.2, -7.2, -3.0], "r²SCAN+rVV10": [3.45, 3.45, -14.4, -8.2, -3.8], "optB88-vdW": [3.51, 3.51, -15.0, -8.7, -4.3], "RPBE": [0.98, 0.98, 11.9, 13.1, 13.1], "log10_prefactor": 22.1}], "AlCl3*": [{"step": "AlCl3* → AlCl2* + Cl*", "rev-vdW-DF2": [0.25, 0.35, 9.1, 9.7, 10.2], "r²SCAN+rVV10": [0.15, 0.31, 9.5, 10.1, 10.5], "optB88-vdW": [0.33, 0.4, 8.5, 9.3, 9.8], "RPBE": [0.35, 0.47, 7.9, 8.7, 9.3], "bonds_at_the_saddle": "Al–Cl 2.91 Å", "log10_prefactor": 12.8}, {"step": "AlCl3* → AlCl3(g)", "rev-vdW-DF2": [1.69, 1.69, -0.9, 2.0, 4.1], "r²SCAN+rVV10": [1.83, 1.83, -2.4, 0.8, 3.0], "optB88-vdW": [1.73, 1.73, -1.4, 1.6, 3.7], "RPBE": [0.78, 0.78, 8.7, 10.0, 10.8], "log10_prefactor": 16.9}], "H2*": [{"step": "H2* → H2(g)", "rev-vdW-DF2": [0.04, 0.04, 11.8, 11.7, 11.6], "r²SCAN+rVV10": [0.04, 0.04, 11.8, 11.7, 11.6], "optB88-vdW": [0.05, 0.05, 11.6, 11.6, 11.5], "RPBE": [-0.01, 0.0, 12.3, 12.1, 11.9], "log10_prefactor": 12.0}, {"step": "H2* → 2 H*", "values": "as above"}], "Me-amd*": [{"step": "Me-amd* → CH3NC(CH3)NCH2* + H*", "rev-vdW-DF2": [0.25, 1.07, 2.5, 4.3, 5.5], "r²SCAN+rVV10": [0.05, 0.94, 4.0, 5.5, 6.5], "optB88-vdW": [0.39, 1.22, 1.0, 3.0, 4.4], "RPBE": [0.58, 1.4, -0.9, 1.4, 3.1], "bonds_at_the_saddle": "C–H 1.57 Å", "log10_prefactor": 13.7}]}, "the_precursor_alone": {"about": "One dose and purge of the precursor on the clean face at 400 °C, in rev-vdW-DF2's simulation.", "gases_given_off_less_taken_up_per_nm2": {"CH3NC(CH3)NCH2(g)": 9600, "H2(g)": 7700, "Ni(Me-amd)2(g)": -6400, "HCN(g)": 3000, "CH3NCCH2(g)": 1500, "CH3CHNCH3(g)": 1500, "HMe-amd(g)": 300}, "left_on_each_nm2": {"CN*": 4.9, "Ni*": 1.7, "N*": 0.22}, "one_of_its_routes": "Ni(Me-amd)2(g) → Ni(s) + 2 CH3NC(CH3)NCH2(g) + H2(g)", "steps": [{"step": "Ni(Me-amd)2(g) → Ni(Me-amd)2*", "values": "as above"}, {"step": "Ni(Me-amd)2* → Ni(Me-amd)* + Me-amd*", "values": "as above"}, {"step": "Ni(Me-amd)* → Ni* + Me-amd*", "values": "as above"}, {"step": "Me-amd* → CH3NC(CH3)NCH2* + H*", "times": "2", "values": "as above"}, {"step": "CH3NC(CH3)NCH2* → CH3NC(CH3)NCH2(g)", "times": "2", "rev-vdW-DF2": [2.4, 2.4, -5.7, -1.4, 1.6], "r²SCAN+rVV10": [2.71, 2.71, -9.0, -4.2, -0.7], "optB88-vdW": [2.41, 2.41, -5.8, -1.5, 1.5], "RPBE": [0.96, 0.96, 9.6, 11.2, 12.4], "log10_prefactor": 19.7}, {"step": "2 H* → H2*", "note": "Its top is the highest of several saddles.", "rev-vdW-DF2": [0.57, 0.78, 5.4, 6.9, 7.9], "r²SCAN+rVV10": [0.86, 0.87, 4.4, 6.1, 7.3], "optB88-vdW": [0.44, 0.78, 5.5, 7.0, 8.0], "RPBE": [0.36, 0.74, 5.8, 7.3, 8.3], "bonds_at_the_saddle": "H–H 1.26 Å", "log10_prefactor": 13.8}, {"step": "H2* → H2(g)", "values": "as above"}, {"step": "Ni* → Ni(s)", "values": "as above"}]}, "by_thermodynamics": {"about": "Each reactant's most favourable overall reaction by itself or with the film, whatever its rate, among the calculated solids and this network's gases, by rev-vdW-DF2's free energy at 300 °C.", "Ni(Me-amd)2": {"reaction": "23/2 NiAl(s) + Ni(Me-amd)2(g) → 5/2 Ni5Al3(s) + 4 AlN(s) + 7/2 C(s) + 9/2 CH4(g)", "electronic energy, and free energy at 200, 300 and 400 °C with each gas at 1 bar, in eV": {"rev-vdW-DF2": [-12.3, -13.9, -14.15, -14.4], "r²SCAN+rVV10": [-12.71, -14.31, -14.57, -14.81], "optB88-vdW": [-13.36, -14.96, -15.22, -15.46], "RPBE": [-10.34, -11.93, -12.19, -12.44]}, "agreement": "The functionals agree on the sign at 300 °C, where they differ by up to 3.03 eV, or 22% of its mean size."}, "AlCl3": {"reaction": "AlCl3(g) → 1/2 [AlCl3]2(g)", "electronic energy, and free energy at 200, 300 and 400 °C with each gas at 1 bar, in eV": {"rev-vdW-DF2": [-0.63, -0.22, -0.14, -0.06], "r²SCAN+rVV10": [-0.72, -0.3, -0.23, -0.15], "optB88-vdW": [-0.65, -0.24, -0.16, -0.08], "RPBE": [-0.46, -0.05, 0.03, 0.11]}, "agreement": "The functionals disagree on the sign at 300 °C, where they differ by up to 0.26 eV, or 186% of its mean size."}, "H2": "none"}, "decomposition_in_the_gas": {"method": "Single points in Gaussian bases in our DFT code, on PBE0-D3(BJ) structures, for the single steps that a search with the learned potential OrbMol-v2 found likeliest. Saddles have transition-state theory's rates, and bonds that break without one a ceiling, from rejoining at every collision. The rates are for 10 Pa of the vapour in 100 Pa of N2, and are forward ones alone, so less is lost where the products rejoin. Surfaces, chains and routes of several steps aren't counted, and can be far faster. Against 5 measured rates of silanes' and aluminium alkyls' eliminations at high pressure, the rates were off by a mean factor of 18.1 in ωB97M-V, 19.8 in PBE0-D3(BJ) and 86.0 in r²SCAN-D4. As free-energy barriers, in ωB97M-V, 8 differences between them of over 0.2 eV (0.68 on average) were 29% off, and 100% had the right sign. So ωB97M-V missed our pass mark (tenfold, with differences under 50% off and 85% right in sign). No transition metal's rate was checked, nor the slowing at low pressure. These rates aren't in the simulation.", "Ni(Me-amd)2": {"fastest_at_400_°C": "Ni(Me-amd)2 → NiH(Me-amd) + CH3NC(CH3)NCH2", "doubts": ["Some of these results are doubtful; see the notes after them."], "log10 of a ceiling on the calculated channels' forward rate per second at 200, 300 and 400 °C": {"ωB97M-V": [-7.4, -2.3, 1.3], "PBE0-D3(BJ)": [-8.8, -3.4, 0.4], "r²SCAN-D4": [-7.5, -3.5, -0.3], "ωB97M(2)": [-10.5, -4.7, -1.8], "CCSD(T)": [-9.3, -5.1, -1.8]}, "notes_on_the_results": {"doubts": ["The fastest channel, Ni(Me-amd)2 → NiH(Me-amd) + CH3NC(CH3)NCH2, needs a change of spin, so its real rate may be lower by many powers of ten.", "ωB97M-V's energy of Ni(Me-amd)2 → NiH(Me-amd) + CH3NC(CH3)NCH2 is 43 kJ/mol below CCSD(T)'s 326 (both electronic), so the main value is unsure.", "The energy of Ni(Me-amd)2 → NiH(Me-amd) + CH3NC(CH3)NCH2 by ωB97M(2) lies 43 kJ/mol outside the other functionals' 283 to 305 (all electronic). Either side may be wrong."]}}, "AlCl3": {"fastest_at_400_°C": "AlCl3 → AlCl2 + Cl", "log10 of a ceiling on the calculated channels' forward rate per second at 200, 300 and 400 °C": {"ωB97M-V": [-40.4, -30.4, -24.0], "PBE0-D3(BJ)": [-38.6, -28.8, -22.6], "r²SCAN-D4": [-38.8, -29.1, -22.9], "ωB97M(2)": [-39.3, -29.6, -23.4], "CCSD(T)": [-39.3, -29.6, -23.4]}, "notes_on_the_results": {"doubts": ["The splitting of Al2Cl6 isn't counted as decomposition. In ωB97M-V, 0.134% of the formula units in 10 Pa are single AlCl3 at 100 °C, and 99.8% at 400 °C. The total lacks their reactions with each other, and the oligomers' own channels."]}}, "H2": {"fastest_at_400_°C": "H2 → 2 H", "log10 of a ceiling on the calculated channels' forward rate per second at 200, 300 and 400 °C": {"ωB97M-V": [-39.8, -31.6, -25.8], "PBE0-D3(BJ)": [-38.0, -30.1, -24.5], "r²SCAN-D4": [-39.4, -31.3, -25.6], "ωB97M(2)": [-39.8, -31.6, -25.8], "CCSD(T)": [-40.2, -31.9, -26.1]}}}}, "simulated_growth": {"about": "Simulated every 25 °C. Growth is the metal's atoms a nm² in the last cycle, and counts from 0.15. It's unlimited, as in chemical vapour deposition, if it's over 30 or if a dose of the precursor by itself still deposits over a quarter as much after 200 to 1,900 s of it, on the shared steps, which lack any traps or routes that this cycle's add. That deposit may then still be changing, by tenfold or more. What one reactant deposits otherwise is named at about that share, and etching is a net loss of the metal. Such rates assume an endless supply of gas. Self-limited growth needn't be saturated, since the cycle may clear the residues that stop a reactant by itself. A window is where growth is self-limited, the metal's share of the deposit is within 9 at.% of the film's, the precursor doesn't go on depositing with its residues, and no foreign solid is named. One is named only if it's favoured at the end of every dose (in unlimited growth, of the precursor's), among the elements and the incomplete set of compounds, nearly all binary, that were calculated. The face also has to hold over one atom a nm² of each of its foreign elements, even if only in whole ligands, so a solid may be favoured within a window too. Of several, the one that gains most for each of its atoms is named, though another may be more stable. All four functionals put every checked deposition from a halide, a carbonyl or RuO4 too far uphill, by about half of its enthalpy's mean size, so a lack of growth, or etching, may be false even where they agree.", "doubt": "Any metal from the precursor by itself grows at this compound face's rates, though it would soon cover the face, so such growth may be false. As the precursor lands, a ligand already lets go of much of its hold on the metal, so its binding includes that, and its first barriers aren't those of the whole molecule. Whether a search finds such a form is partly chance, and can make similar precursors' binding differ by over 2 eV. The precursor's carbon has no sink in the model's main runs, so any that stays shuts the face, and limits the growth by assumption. A lack of deposition by the precursor alone, or a window's upper end, is therefore no sign that it's stable. In the other limit, if its carbon can also become graphite with no barrier, which may be too easy, the precursor alone first goes on depositing at 75 °C in rev-vdW-DF2. Only bare C atoms and chains become graphite, so any other fragments can jam the face, and delay that by over 100 K.", "rev-vdW-DF2": {"outcomes": {"50 to 100 °C": "unlimited growth, off the film's composition, with solid C favoured", "125 to 150 °C": "unlimited growth, off the film's composition, with solid AlN favoured", "175 to 650 °C": "unlimited growth, off the film's composition, with solid C favoured"}, "°C": [100, 150, 200, 250, 300, 350, 400], "Ni in a cycle": [0.53, 3.5, 260, 3600, 8200, 7600, 6400], "Al in a cycle": [0, 0, 0.14, 1.8, 2.9, 2.9, 2.8], "Ni from the precursor alone, with no sink for its carbon": [0.73, 17, 800, 3800, 6700, 6100, 5500], "Ni from the precursor alone, if its residues can form solids, and its carbon graphite, with no barrier": [0.73, 17, 800, 3800, 6200, 3600, 3200], "still_changing_in_the_last_cycle": "100 and 175 to 200 °C", "C left in broken ligands by its first dose": [5.2, 4.1, 4.9, 5.3, 5.4, 5.1, 4.9]}, "r²SCAN+rVV10": {"outcomes": {"50 °C": "no growth of NiAl, with solid AlN favoured", "75 °C": "no growth of NiAl, with solid C favoured", "100 °C": "self-limited growth, off the film's composition, with solid C favoured", "125 to 200 °C": "no growth of NiAl, with solid AlN favoured", "225 to 300 °C": "self-limited growth, off the film's composition, with solid AlN favoured", "325 °C": "self-limited growth, off the film's composition", "350 to 650 °C": "unlimited growth, off the film's composition, with solid C favoured"}, "°C": [100, 150, 200, 250, 300, 350, 400], "Ni in a cycle": [0.28, 0.033, 0.14, 1.2, 3.1, 4.4, 12], "Al in a cycle": [0, 0, 0, 0.23, 1.4, 1.5, 2.8], "Ni from the precursor alone, with no sink for its carbon": [0, 0, 0, 0.013, 0.14, 1.3, 9.9], "Ni from the precursor alone, if its residues can form solids, and its carbon graphite, with no barrier": [0, 0, 0, 0.013, 0.14, 1.3, 9.8], "still_changing_in_the_last_cycle": "125 °C", "earlier_cycles_that_did_grow_where_the_last_doesn't,_if_ten_or_more": {"125 °C": 34, "150 °C": 10, "200 °C": 18}, "C left in broken ligands by its first dose": [6.7, 6.8, 6.8, 6.7, 6.6, 6.5, 6.6], "at_75_°C_where_the_cycles_give_no_growth": {"left_on_each_nm2": {"Cl*": 8.5, "CN*": 6.6, "H*": 0.16}, "most_limiting_step": "CN* + H* → CNH*, in the dose and purge of H2. Its barrier on the bare face is 1.14 eV. Made ten times faster both ways, it raises the growth a few cycles later from 0.058 to 0.23, the most of 15 tried that pile up no residue. Over the last 20 of 200 more cycles the mean growth is 0.19 with that haste, and 0.058 without."}}, "optB88-vdW": {"outcomes": {"50 to 75 °C": "self-limited growth, off the film's composition, with solid C favoured", "100 to 650 °C": "unlimited growth, off the film's composition, with solid C favoured"}, "°C": [100, 150, 200, 250, 300, 350, 400], "Ni in a cycle": [0.46, 1.4, 32, 590, 5000, 22000, 52000], "Al in a cycle": [0, 0, 0.015, 0.49, 2.6, 2.8, 2.7], "Ni from the precursor alone, with no sink for its carbon": [0.13, 0.77, 18, 690, 4900, 19000, 46000], "Ni from the precursor alone, if its residues can form solids, and its carbon graphite, with no barrier": [0.13, 0.77, 19, 690, 4700, 17000, 40000], "still_changing_in_the_last_cycle": "125 to 225 °C", "C left in broken ligands by its first dose": [0.29, 3.3, 3.5, 3.4, 2.5, 2.0, 1.4]}, "RPBE": {"outcomes": {"50 °C": "self-limited growth, off the film's composition", "75 °C": "no growth of NiAl", "100 °C": "no growth of NiAl, with solid C favoured", "125 °C": "self-limited growth, off the film's composition, with solid C favoured", "150 to 175 °C": "self-limited growth, off the film's composition", "200 to 300 °C": "unlimited growth, off the film's composition, with solid C favoured", "325 to 500 °C": "unlimited growth, off the film's composition", "525 °C": "no growth of NiAl", "550 to 575 °C": "etching", "600 to 650 °C": "etching; a dose converts or removes nearly all of the main solid within reach, so the amounts may depend on that assumed depth"}, "°C": [100, 150, 200, 250, 300, 350, 400], "Ni in a cycle": [0.064, 0.55, 0.7, 2.5, 7.1, 4.0, 2.0], "Al in a cycle": [0, 0, 0, 0, 0, 0.0093, 0.017], "Ni from the precursor alone, with no sink for its carbon": [0, 0.015, 0.42, 2.5, 7.1, 4.0, 2.0], "Ni from the precursor alone, if its residues can form solids, and its carbon graphite, with no barrier": [0, 0.015, 0.42, 2.5, 7.1, 4.0, 2.0], "still_changing_in_the_last_cycle": "100 °C", "C left in broken ligands by its first dose": [0, 0, 0, 0, 0, 0, 0]}, "rev-vdW-DF2, if every adsorbate crowds every other": {"50 to 125 °C": "no growth of NiAl", "150 to 650 °C": "unlimited growth, off the film's composition, with solid C favoured"}, "rev-vdW-DF2, if a metal atom can join or leave the film with one halogen, as at a kink": {"50 to 100 °C": "unlimited growth, off the film's composition, with solid C favoured", "125 to 150 °C": "unlimited growth, off the film's composition, with solid AlN favoured", "175 to 650 °C": "unlimited growth, off the film's composition, with solid C favoured"}}, "one_simulated_cycle": {"about": "Cycle 100 of rev-vdW-DF2's simulation at 50 °C, on each nm². Only the largest amounts are given.", "doses": [{"dose": "Ni(Me-amd)2", "gases_given_off_less_taken_up": {"Ni(Me-amd)2(g)": -0.45, "HMe-amd(g)": 0.26, "CH3NC(CH3)NCH2(g)": 0.096, "H2(g)": 0.038}, "left_after_its_purge": {"Cl*": 8.6, "CN*": 2.4, "Me-amd*": 2.0, "CH3N*": 0.23, "CH3NC(CH3)NC*": 0.12, "H*": 0.091}, "change_in_solids": {"Ni(s)": 0.45}}, {"dose": "AlCl3", "gases_given_off_less_taken_up": {"H2(g)": 0.24, "HMe-amd(g)": 0.19, "CH3CHNCH3(g)": 0.026}, "left_after_its_purge": {"Cl*": 8.6, "CN*": 2.4, "Me-amd*": 1.6, "CH3NC(CH3)NC*": 0.32, "CH3N*": 0.23, "H*": 0.091}, "change_in_solids": {}}, {"dose": "H2", "gases_given_off_less_taken_up": {"H2(g)": -0.62, "HMe-amd(g)": 0.3, "CH2NH(g)": 0.033, "CH3CHNCH3(g)": 0.018, "HCN(g)": 0.0095}, "left_after_its_purge": {"Cl*": 8.6, "CN*": 2.4, "Me-amd*": 1.6, "CH3N*": 0.24, "H*": 0.11, "Ni*": 0.077}, "change_in_solids": {}}]}, "simulated_window_up_to_400_°C": {"rev-vdW-DF2": "none", "r²SCAN+rVV10": "none", "optB88-vdW": "none", "RPBE": "none", "agreement": "No functional has one.", "rev-vdW-DF2, if every adsorbate crowds every other": "none", "rev-vdW-DF2, if a metal atom can join or leave the film with one halogen, as at a kink": "none", "self-limited growth, without the window's other conditions": {"rev-vdW-DF2": "none", "r²SCAN+rVV10": "100 and 225 to 325 °C", "optB88-vdW": "50 to 75 °C", "RPBE": "50 and 125 to 175 °C"}}}